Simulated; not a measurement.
{"formula": "SrS", "space_group": "Fm-3m", "property": "the optical frequencies, with the atoms that move in each", "method": {"name": "lattice dynamics at Γ, starting from the crystal as relaxed in BLYP", "program": "our DFT code", "run_in": "BLYP", "as_run": ["Our DFT code calculated the vibrations at Γ by perturbation theory in BLYP, for the relaxed crystal."], "in_general": "The harmonic frequencies at the zone centre of the primitive cell are calculated in the ground state's own method and magnetic order, for a metal or an insulator. They leave out the longitudinal shift, anharmonicity and the rest of the zone, so they can't show that a crystal is stable. Against 15 or more crystals' measurements, r²SCAN's and HSE06's highest frequency was typically 2 or 3% off, more if soft. Our DFT code gives the force constants, or VASP the forces on displaced atoms, from which our own scripts take them. The scripts impose the crystal's symmetry and the acoustic sum rule, and find the modes."}, "notes": ["Our DFT code calculated the vibrations at Γ by perturbation theory in BLYP, for the relaxed crystal."], "values": {"lowest_optical_vibration_at_Γ_in_cm⁻¹": 161, "highest_vibration_at_Γ_without_the_longitudinal_shift_in_cm⁻¹": 161}, "structure": {"cell": {"a": 6.143}, "sites": [["Sr", "4a", 0, 0, 0], ["S", "4b", 0.5, 0.5, 0.5]], "relaxed_in": "BLYP", "starting_structure": "a measured one from the Crystallography Open Database"}, "notes_on_the_results": {"notes": ["Optical vibrations at Γ in cm⁻¹: 161 (×3). Its kinetic energy is 73% S and 27% Sr. In a polar crystal these are the transverse frequencies.", "Each element's frequency in cm⁻¹, if one of its atoms moved in every primitive cell, all in step, with the other atoms held, as a root mean square over sites and directions: Sr 83 and S 138. The root mean square of all the frequencies at Γ, with the three acoustic ones as zero, is 114 cm⁻¹."]}, "run_times": {"this_calculation": ["Our DFT code, BLYP DFPT Γ-point phonons with their ground state (2 atoms, 6×6×6 k-mesh): 3 s on 4 vCPUs (Intel Xeon)."]}}